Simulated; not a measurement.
{"formula": "GeSe2", "space_group": "I-42d", "property": "a dopant's or impurity's charge states, levels and formation energy", "of": {"defect": "Al on Ge's site"}, "series": ["Guests on Ge's site in GeSe2 (I-42d)", "Al on Ge's site in different crystals"], "results": {"r²SCAN+rVV10": {"method": {"name": "r²SCAN+rVV10 supercell at one k-point, searched from several starting structures in PBEsol, corrected for its size, and set against HSE06's band edges, with the energies of the states that are stable or nearly so from a larger supercell of 96 atoms", "program": "VASP 6.6.1 for the supercells and the alignment of the band edges, and our DFT code for the host's permittivities, gap in HSE06 and competing phases, with our own scripts for the search, the relaxations and the size correction", "known_error": "As it's run here, 23 levels of single acceptors were 0.20 eV from measured ones on average, or 48% of their mean depth, and mostly too deep. It gave no value for 1 more, which may be the harder ones. The tests of the method as it's run here weren't blind: the calculation, and our rules for which values count, were refined after results on those cases had been seen, though nothing was fitted to them. With earlier builds and no larger supercell, a blind test missed our pass mark on 15 acceptors, whose depths were 0.20 eV from measured ones on average (75% of the mean depth), and mostly too large. Localised holes have come out as much as 0.8 eV too deep, which for Zn in Ga₂O₃ was 108% of the measured depth. Formation energies were checked only for 8 interstitial 3d metals in Si, and were 0.43 eV (16%) from measured ones on average, and mostly too low.", "formation_energies": "They are VASP's, all shifted by under 0.01 eV, which is our DFT code's difference from it on single points at a charge of −1, each with its own elements. That is because VASP's PAW files here are lighter."}, "values": {"host_band_gap_in_HSE06_eV": 2.38, "stable_charges": [0, -1], "further_charges_may_be_stable": true, "transition_levels": [{"charges": "0/-1", "rests_on": "the carrier's orbital in the distorted cell without it, which avoids self-interaction", "above_valence_band_eV": 0.39, "below_conduction_band_eV": 1.99, "kind": "hole localised at the defect"}], "formation_energy_with_fermi_level_at_valence_band_top_eV": {"+1": 0.89, "0": 0.86, "-1": 1.24}, "formation_energy_with_fermi_level_in_mid_gap_eV": 0.06, "growth_for_these_energies": {"favours_the_defect": "most", "chemical_potentials_from_elements_at_0_K_eV": {"Al": -2.48, "Ge": -0.9}, "in_equilibrium_with": ["elemental Se", "solid Al₂Se₃ from the Materials Project"]}, "unpaired_electrons": {"0": 1, "-1": 0}}, "bader_charges": {"method": "Bader's partition of r²SCAN+rVV10's density in our DFT code, on VASP's structures and spins, in units of e. They are usually much smaller than formal charges.", "by_the_cell's_charge": {"−1": {"guest": 2.24, "atom_that_it_replaces": 1.01, "nearest_neighbours": [{"element": "Se", "count": 4, "mean_charge": -0.92, "in_the_perfect_crystal": -0.5}]}}}, "second_code": {"method": "Our DFT code repeated the stable states in r²SCAN+rVV10 as single points on VASP's structures and spins, with its own PAW files and its own energies of the elements. It then searched each for a lower electronic state, with the spin free and the atoms held. The structures, the band edges, any change in a larger supercell and any hydrogen-like estimate are taken from the first calculation, so those aren't checked. For a localised carrier only the closed shell at its structure was repeated, since its energy is taken from that.", "levels_above_valence_band": {"(0/−1)": {"VASP_eV": 0.39, "dft_eV": 0.37, "difference_as_percent_of_the_gap": -0.5}}, "formation_energy_from_the_elements_in_mid_gap": {"VASP_eV": -1.52, "dft_eV": -1.52, "difference_as_percent": 0.0}, "search_by_charge": {"−1": "It found no state more than 0.05 eV lower."}}}, "HSE06": {"method": {"name": "HSE06 supercell at one k-point, with the atoms relaxed from where r²SCAN+rVV10 left them after a search in PBEsol, and corrected for its size, with r²SCAN+rVV10's changes of energy in a larger supercell of 96 atoms", "program": "Our DFT code, after the semilocal runs in VASP 6.6.1, with our own scripts for the search, the relaxations and the size correction", "known_error": "As it's run here, 22 levels of single acceptors were 0.12 eV from measured ones on average, or 29% of their mean depth. It gave no value for 2 more, which may be the harder ones. The tests of the method as it's run here weren't blind: the calculation, and our rules for which values count, were refined after results on those cases had been seen, though nothing was fitted to them. It usually binds a localised hole less deeply than the study in r²SCAN does."}, "values": {"host_band_gap_eV": 2.45, "stable_charges": [1, -1], "further_charges_may_be_stable": true, "transition_levels": [{"charges": "+1/-1", "above_valence_band_eV": 0.29, "below_conduction_band_eV": 2.15}]}}, "DD-RSH-CAM": {"method": {"name": "DD-RSH-CAM supercell at one k-point, with the atoms relaxed from where r²SCAN+rVV10 left them after a search in PBEsol, and corrected for its size, with r²SCAN+rVV10's changes of energy in a larger supercell of 96 atoms", "program": "Our DFT code, after the semilocal runs in VASP 6.6.1, with our own scripts for the search, the relaxations and the size correction", "known_error": "As it's run here, 20 levels of single acceptors were 0.53 eV from measured ones on average, or 122% of their mean depth, and mostly too deep. We count that as a miss. It gave no value for 4 more, which may be the harder ones. The tests of the method as it's run here weren't blind: the calculation, and our rules for which values count, were refined after results on those cases had been seen, though nothing was fitted to them. Localised holes have come out over 1 eV too deep, which for Li in MgO is over 150% of the measured depth."}, "values": {"host_band_gap_eV": 2.85, "stable_charges": [1, -1], "further_charges_may_be_stable": true, "transition_levels": [{"charges": "+1/-1", "above_valence_band_eV": 0.48, "below_conduction_band_eV": 2.38}]}}}, "agreement": "The functionals r²SCAN+rVV10, HSE06 and DD-RSH-CAM agree that this defect can turn negative (an acceptor level), but not on whether it can also turn positive (a donor level): in r²SCAN+rVV10 it is stable at a charge of 0 and −1; in HSE06 and DD-RSH-CAM at +1 and −1. A level counts here however deep it is, and needn't dope the crystal. Further charges may be stable in each. The one level that can be compared is (+1/−1): HSE06 and DD-RSH-CAM put it 12% and 17% of the way up their gaps, and differ by 5% of the gap. These results aren't independent: the hybrids start from r²SCAN+rVV10's structures and spins, or from each other's, and try no other charge, and r²SCAN+rVV10 takes HSE06's band edges.", "formation_energy_from_the_elements_in_mid_gap": {"about": "The guest comes from its element at 0 K, and any atom that it replaces returns to its own, so no compound limits their chemical potentials. The Fermi level is in the middle of HSE06's gap, and each method has its own lowest charge there. The elements have r²SCAN's structures and magnetic orders in each method, but for weak moments and moves worth under 0.05 eV, and any change that r²SCAN found in a larger supercell is added in each. Unless it's noted otherwise, the r²SCAN and rev-vdW-DF2 values are VASP's, shifted by our DFT code's difference from it on single points in r²SCAN. The HSE06 value comes from the same code and supercells as its levels, with no dispersion forces. The rev-vdW-DF2 value comes from single points in VASP on r²SCAN's structures and spins, at each charge within 0.5 eV of the lowest in r²SCAN. HSE06's and rev-vdW-DF2's formation energies haven't been checked against measurements.", "r²SCAN+rVV10": {"program": "VASP, shifted towards our DFT code", "charge": -1, "energy_eV": -1.52}, "HSE06": {"program": "our DFT code", "charge": -1, "energy_eV": -1.46, "by_charge_with_fermi_level_at_valence_band_top_eV": {"+1": -0.82, "−1": -0.24}}, "rev-vdW-DF2": {"program": "VASP, shifted towards our DFT code", "charge": -1, "energy_eV": -1.29}, "agreement": {"on_the_sign": "they agree", "spread_eV": 0.23, "spread_as_percent_of_the_mean_size": 16}}, "explaining_quantities": {"about": "These are for the first supercell, and the charges that came out stable, except those whose energy is only an estimate. Each functional relaxes from the last one's structure, and stops once it's predicted to gain under 8 meV more (16 in r²SCAN, after its first step), so distances may be a few hundredths of an Å off its own minimum, or still the last one's. One k-point can split bonds that should be equal, by as much as 6% for a soft centre in a narrow gap, and so a splitting of that size doesn't show a real distortion. A guest's move off its site may be false too. Orbitals are Kohn–Sham ones at the supercell's one k-point, which misses the band edges, and count from that functional's own valence-band top with no correction for the cell's charge, so they aren't transition levels. The nearest atoms needn't all be bonded.", "host_band_edges_on_r²SCAN+rVV10's_structure_with_the_mean_potentials_aligned": {"r²SCAN+rVV10": {"valence_band_top_eV": 0.0, "conduction_band_bottom_eV": 1.8}, "HSE06": {"valence_band_top_eV": -0.28, "conduction_band_bottom_eV": 2.09}}, "host_static_permittivity_in_r²SCAN_principal_values": [9.4, 9.4, 10.5], "r²SCAN+rVV10": {"moments_and_shares": "within VASP's atomic spheres", "nearest_atoms_of_the_replaced_atom_Å": {"Se": [2.37, 2.37, 2.37, 2.37]}, "by_charge": {"0": {"nearest_atoms_Å": {"Se": [2.36, 2.36, 2.4, 2.42]}, "guest_off_its_site_Å": 0.16, "largest_move_of_a_host_atom_Å": 0.2, "percent_of_the_trapped_carrier_on_the_guest": 0}, "-1": {"nearest_atoms_Å": {"Se": [2.38, 2.38, 2.38, 2.39]}, "guest_off_its_site_Å": 0.0, "largest_move_of_a_host_atom_Å": 0.07, "the_cell's_moment_μB": 0, "highest_filled_orbital": {"eV": -0.05, "percent_on_the_guest": 0}, "lowest_empty_orbital": {"eV": 2.14, "percent_on_the_guest": 0}}}}, "HSE06": {"moments_and_shares": "Hirshfeld's and Voronoi's, in our DFT code", "nearest_atoms_of_the_replaced_atom_Å": {"Se": [2.36, 2.36, 2.36, 2.36]}, "by_charge": {"+1": {"nearest_atoms_Å": {"Se": [2.29, 2.3, 2.47, 2.48]}, "guest_off_its_site_Å": 0.75, "largest_move_of_a_host_atom_Å": 0.86, "the_cell's_moment_μB": 0, "highest_filled_orbital": {"eV": -0.17, "percent_on_the_guest": 1}, "lowest_empty_orbital": {"eV": 2.05, "percent_on_the_guest": 1}}, "-1": {"nearest_atoms_Å": {"Se": [2.38, 2.38, 2.38, 2.38]}, "guest_off_its_site_Å": 0.01, "largest_move_of_a_host_atom_Å": 0.06, "the_cell's_moment_μB": 0, "highest_filled_orbital": {"eV": -0.06, "percent_on_the_guest": 1}, "lowest_empty_orbital": {"eV": 2.8, "percent_on_the_guest": 0}}}}, "DD-RSH-CAM": {"moments_and_shares": "Hirshfeld's and Voronoi's, in our DFT code", "nearest_atoms_of_the_replaced_atom_Å": {"Se": [2.36, 2.36, 2.36, 2.36]}, "by_charge": {"+1": {"nearest_atoms_Å": {"Se": [2.29, 2.29, 2.46, 2.47]}, "guest_off_its_site_Å": 0.74, "largest_move_of_a_host_atom_Å": 0.86, "the_cell's_moment_μB": 0, "highest_filled_orbital": {"eV": -0.17, "percent_on_the_guest": 1}, "lowest_empty_orbital": {"eV": 2.42, "percent_on_the_guest": 1}}, "-1": {"nearest_atoms_Å": {"Se": [2.38, 2.38, 2.38, 2.38]}, "guest_off_its_site_Å": 0.0, "largest_move_of_a_host_atom_Å": 0.07, "the_cell's_moment_μB": 0, "highest_filled_orbital": {"eV": -0.06, "percent_on_the_guest": 1}, "lowest_empty_orbital": {"eV": 3.23, "percent_on_the_guest": 1}}}}}, "structure": {"host": {"relaxed_in": "r²SCAN+rVV10", "relaxed_by": "our DFT code", "cell": {"a": 5.793, "c": 9.642}, "sites": [["Ge", "4a", 0, 0, 0], ["Se", "8d", 0.2477, 0.25, 0.125]], "starting_structure": "a calculated one from the Materials Project"}, "defect_in_r²SCAN+rVV10": {"supercell_vectors_Å": [[-11.586, 0.0, 0.0], [0.0, -11.586, 0.0], [-5.793, -5.793, 9.642]], "the_16_nearest_atoms_from_the_guest_by_charge_Å": {"0": [["Se", 1.5, -1.47, -1.08], ["Se", -1.44, 1.53, -1.08], ["Se", -1.45, -1.34, 1.36], ["Se", 1.43, 1.29, 1.46], ["Ge", -2.87, 0.11, -2.26], ["Ge", 2.92, -0.03, -2.24], ["Ge", -0.06, -2.86, 2.49], ["Ge", 0.06, 2.9, 2.56], ["Se", -1.45, -1.41, -3.43], ["Se", 1.49, 1.45, -3.44], ["Se", 1.41, -1.43, 3.73], ["Se", -1.41, 1.48, 3.77], ["Se", -4.3, -1.35, -1.02], ["Se", 4.32, 1.46, -0.99], ["Se", -1.43, -4.34, -1.06], ["Se", 1.44, 4.35, -1.08]], "-1": [["Se", -1.46, 1.46, -1.19], ["Se", 1.45, 1.47, 1.19], ["Se", -1.46, -1.47, 1.18], ["Se", 1.48, -1.45, -1.18], ["Ge", -2.88, 0.05, -2.38], ["Ge", -0.06, -2.88, 2.38], ["Ge", 2.88, -0.05, -2.38], ["Ge", 0.04, 2.88, 2.39], ["Se", 1.45, -1.47, 3.57], ["Se", 1.47, 1.44, -3.58], ["Se", -1.47, -1.45, -3.58], ["Se", -1.44, 1.46, 3.59], ["Se", -4.35, -1.42, -1.22], ["Se", -1.42, 4.35, 1.22], ["Se", 1.42, -4.36, 1.23], ["Se", 1.45, 4.35, -1.21]]}}}, "notes": {"on all the methods": ["Charges from +1 to −1 were calculated, in a supercell of 48 atoms whose images lie 11.6 Å apart. There, at one mean-value k-point, away from Γ, VASP relaxed 42 defect structures with PBEsol, and then, with r²SCAN+rVV10, the best at each charge that the defect held. A relaxation stops, often at its first step in the second functional, once it is predicted to gain under 4 meV more in the first or 8 meV in the second (16 after its first step), and that gain is counted. One that runs out of steps may have up to 50 meV left. The size correction (after Kumagai and Oba) uses a static permittivity of 9.4 to 10.5 by axis. Of the structures in PBEsol, 28 began from random distortions, at charges of +1, 0 and −1, and 16 of these came to no usable end. Where PBEsol left other forms near the best there, the lowest few were relaxed in r²SCAN+rVV10 too. Last, four in PBEsol began from the best structure of a nearby charge. That stage found no clearly lower state that is counted.", "Only the nearest neighbours are listed, so longer bonds may be left out.", "Every value leaves out spin–orbit coupling, which in r²SCAN+rVV10 narrows the host's gap by 0.06 eV (4%).", "The host was relaxed with its symmetry kept. On a coarser k-mesh that both codes took, VASP's gap with the supercell's PAW files differs from our DFT code's in HSE06 by +0.000 eV (+0.0%), and in DD-RSH-CAM by −0.019 eV (−0.7%).", "DD-RSH-CAM's share of exact exchange comes from the electronic permittivity in r²SCAN, and wasn't made self-consistent. Fitted to the screening in the random-phase approximation on r²SCAN's bands, its inverse range is 1.19 Å⁻¹.", "The search can still miss a lower structure. In 91 settled defects of a random sample, twelve further random starting structures at each charge that they held lowered the least energy at some Fermi level by over 0.1 eV in 11, in r²SCAN's first supercell. The median of those falls was 0.4 eV (17% of the gap), and the largest 1.9 eV. Counting unstable charges too, 27 of 424 states fell by over 0.1 eV. This record's values include no such further random structures.", "To scale any error here, 0.1 eV is 4.2% of this crystal's gap in HSE06. The tests and other runs of ours that the methods' notes cite mostly used earlier builds of the programs."], "on r²SCAN+rVV10": ["Aligned by the mean electrostatic potential, HSE06's valence-band top lies 0.28 eV below r²SCAN+rVV10's, and its conduction-band bottom 0.29 eV above r²SCAN+rVV10's, whose gap is 1.80 eV with the supercell's settings. Unless it is said below, a deep level stays put while those edges move, so its depth changes by that edge's shift.", "With r²SCAN+rVV10, VASP also relaxed the states that are stable or nearly so in a larger supercell, of 96 atoms whose images lie 15.1 Å apart, and corrected them likewise. That changed their energies by −0.20 eV at +1, +0.04 eV at 0, −0.02 eV at 0 with the hole trapped and 0.00 eV at −1. The results include those changes, while the structures and the relaxation that follows a capture are the first cell's. Any other charge takes the change of the nearest one that was repeated without a trapped carrier. Counting from the valence-band top, the first cell alone gave (0/−1) at 0.37 eV.", "At the level (0/−1) the hole is localised on a pair of Se that were 4.14 Å apart. Its energy is taken from the orbital that it empties, in the distorted cell with that orbital filled, since r²SCAN would spread it out, and moves with the valence-band top from r²SCAN to HSE06. It isn't known whether the defect can turn positive, since no starting structure put a second hole into the first one's distortion.", "At a charge of −1, it has 4 Se at 2.38 Å, where Ge had 4 Se at 2.37 Å. At a charge of 0 the defect has the localised hole. It is shared by two Se, which close from 4.14 to 3.90 Å and hold 36% and 22% of its orbital.", "At a charge of +1 it or the atoms near it can rearrange, but the best such structure that was found misses being stable by 0.03 eV where it comes nearest: it has 4 Se at 2.29 to 2.48 Å, where Ge had 4 Se at 2.37 Å, and lies 0.7 Å off the site, and 2 Se atoms have moved 0.8 to 0.9 Å off their sites, and two Se have formed a bond of 2.46 Å.", "The following capture's numbers are only for information, and aren't settled, since the carrier is loosely trapped, and in an earlier test in GaN such a one's emission came out 0.8 eV too low, or 23% of its gap. At a charge of 0 the defect can capture an electron from the conduction-band bottom, which frees 1.99 eV. The atoms then move, by 3.6 amu^½ Å in mass-weighted distance, and give 0.25 eV to phonons, so the emission peaks at 1.74 eV. Of that relaxation, 0.07 eV is the correction for the cell's size, mostly for the ions' polarisation beyond it. The motion and its forces are only those within the cell. By the forces that set off that motion, the phonons' mean energy is 25 meV, and so the Huang–Rhys factor is 10. That makes the band 0.19 eV wide at half its height in the cold, and 0.28 eV at 300 K. The two states' parabolas cross 3.0 eV up, which is the classical barrier to capture without light. Any error in HSE06's gap passes into these energies.", "With the Fermi level less than 1.13 eV below the conduction-band bottom its energy is below zero, so it would form until it had pushed the Fermi level back.", "In GaN, two holes that spread as far over their neighbours as this one still came out about 0.2 eV too deep, or 6% of its gap, in the larger supercell.", "The chemical potentials rest on energies at 0 K in r²SCAN+rVV10, by our DFT code, of the elements, the host and any competing phases, each relaxed within its symmetry and searched for lower magnetic states in small cells. Those phases were picked from lists of known and predicted crystals by earlier calculations and learned potentials' estimates, so one may have been missed. Unmeasured cells that seem to be only the host with a little of the guest weren't counted."], "on HSE06": ["Our DFT code then relaxed the perfect cell and four of the defect's structures in HSE06, on the same lattice but without dispersion forces. The perfect cell's atoms moved by up to 0.02 Å, which gained 0.05 eV, and the defect's structures were given the same moves beforehand. The valence-band top and the gap of 2.44 eV are HSE06's by our DFT code for the crystal's own cell, whose atoms were relaxed likewise, but on a k-mesh and with its symmetry kept. That widened the gap by 0.07 eV.", "At each structure's end our DFT code searched for a lower electronic state, with the net spin free. The atoms were held in that search, so it can miss a state that is lower only once they have moved. For the states that count it found none more than 0.03 eV lower.", "With r²SCAN+rVV10, VASP also relaxed the states that are stable or nearly so in a larger supercell, of 96 atoms whose images lie 15.1 Å apart, and corrected them likewise. That changed their energies by −0.20 eV at +1, −0.02 eV at 0 and 0.00 eV at −1. HSE06 wasn't run in that cell, and its energies at those charges are given the same changes. Any other charge takes the change of the nearest one that was repeated without a trapped carrier. Where its own hole is spread and not trapped, that state takes the change of the one without it.", "As the Fermi level rises through the gap, the defect's charge goes from +1 to −1. (+1/−1) lies 0.29 eV above the valence-band top and 2.15 eV below the conduction-band bottom. It takes more than one electron at once, but there the charge 0 lies 0.09 eV higher, so near that a negative U isn't shown.", "Counting from the valence-band top, the study from r²SCAN+rVV10's energies, in HSE06's gap of 2.38 eV on r²SCAN's structure, has (0/−1) at 0.38 eV. That study's energy at a charge of 0 isn't plain r²SCAN's, whose self-interaction tends to spread a carrier. The trapped hole's energy is taken from its orbital, as calculated in the same structure without that carrier.", "At a charge of −1, it has 4 Se at 2.38 Å, where Ge had 4 Se at 2.36 Å. At a charge of +1, it has 4 Se at 2.29 to 2.48 Å, where Ge had 4 Se at 2.36 Å, and lies 0.7 Å off the site, and 2 Se atoms have moved 0.8 to 0.9 Å off their sites, and two Se have formed a bond of 2.42 Å.", "The defect's own relaxation in HSE06 gained 0.02 eV at +1, 0.01 eV at 0 and 0.01 eV at −1. With self-interaction taken out, the study in r²SCAN traps a hole 0.38 eV from the valence-band top, at a charge of 0. Methods can differ by half an eV or more on such a carrier, even on one structure.", "The following capture's numbers are only for information, and aren't settled, since one of its two states isn't counted as stable. At a charge of 0 the defect can capture an electron from the conduction-band bottom, which frees 2.25 eV. The atoms then move, by 3.8 amu^½ Å in mass-weighted distance, and give 0.27 eV to phonons, so the emission peaks at 1.98 eV. Of that relaxation, 0.07 eV is the correction for the cell's size, mostly for the ions' polarisation beyond it. The motion and its forces are only those within the cell. By the forces that set off that motion, the phonons' mean energy is 25 meV, and so the Huang–Rhys factor is 11. That makes the band 0.19 eV wide at half its height in the cold, and 0.29 eV at 300 K. The two states' parabolas cross 3.7 eV up, which is the classical barrier to capture without light. Any error in HSE06's gap passes into these energies. This capture is at the level (0/−1), 0.20 eV above the valence-band top and 2.25 eV below the conduction-band bottom. That isn't among the levels above, since the state at a charge of 0 misses being stable by 0.09 eV where it comes nearest. In that state, with one unpaired electron and 60% of the atoms' spin on two Se, it has 4 Se at 2.36 to 2.42 Å, where Ge had 4 Se at 2.36 Å.", "No starting structure put a second hole into the first one's distortion, so a state with two may lie lower than any here, which would deepen its level or add one.", "HSE06 often makes so wide a gap too narrow, by a few tenths of an eV or, in the widest, by over 2 eV, so levels may lie further from one edge or both than is given, and one just inside the true gap may be missed.", "This Al has no valence electron left to give once the defect's charge is −1, so at +1 the further holes are on the host's atoms."], "on DD-RSH-CAM": ["Our DFT code then relaxed the perfect cell and four of the defect's structures in DD-RSH-CAM, on the same lattice but without dispersion forces. The perfect cell's atoms moved by up to 0.02 Å, which gained 0.07 eV, and the defect's structures were given the same moves beforehand. The valence-band top and the gap of 2.85 eV are DD-RSH-CAM's by our DFT code for the crystal's own cell, whose atoms were relaxed likewise, but on a k-mesh and with its symmetry kept. That widened the gap by 0.09 eV. DD-RSH-CAM's share of exact exchange falls from 100% at short range to 14% at long range, which is the inverse of the crystal's electronic permittivity, and is half way between at 0.4 Å.", "At each structure's end our DFT code searched for a lower electronic state, with the net spin free. The atoms were held in that search, so it can miss a state that is lower only once they have moved. For the states that count it found none more than 0.03 eV lower.", "With r²SCAN+rVV10, VASP also relaxed the states that are stable or nearly so in a larger supercell, of 96 atoms whose images lie 15.1 Å apart, and corrected them likewise. That changed their energies by −0.20 eV at +1, −0.02 eV at 0 and 0.00 eV at −1. DD-RSH-CAM wasn't run in that cell, and its energies at those charges are given the same changes. Any other charge takes the change of the nearest one that was repeated without a trapped carrier. Where its own hole is spread and not trapped, that state takes the change of the one without it.", "As the Fermi level rises through the gap, the defect's charge goes from +1 to −1. (+1/−1) lies 0.48 eV above the valence-band top and 2.38 eV below the conduction-band bottom. It takes more than one electron at once, but there the charge 0 lies 0.07 eV higher, so near that a negative U isn't shown.", "Counting from the valence-band top, the study from r²SCAN+rVV10's energies, in HSE06's gap of 2.4 eV, has (0/−1) at 0.38 eV. That puts (0/−1) 1.99 eV below HSE06's conduction-band bottom. That study's energy at a charge of 0 isn't plain r²SCAN's, whose self-interaction tends to spread a carrier. The trapped hole's energy is taken from its orbital, as calculated in the same structure without that carrier.", "At a charge of −1, it has 4 Se at 2.38 Å, where Ge had 4 Se at 2.36 Å. At a charge of +1, it has 4 Se at 2.29 to 2.47 Å, where Ge had 4 Se at 2.36 Å, and lies 0.7 Å off the site, and 2 Se atoms have moved 0.8 to 0.9 Å off their sites, and two Se have formed a bond of 2.42 Å.", "The defect's own relaxation in DD-RSH-CAM gained 0.01 eV at +1, 0.06 eV at 0 and 0.00 eV at −1. With self-interaction taken out, the study in r²SCAN traps a hole 0.38 eV from the valence-band top, at a charge of 0. Methods can differ by half an eV or more on such a carrier, even on one structure.", "The following capture's numbers are only for information, and aren't settled, since one of its two states isn't counted as stable. At a charge of 0 the defect can capture an electron from the conduction-band bottom, which frees 2.44 eV. The atoms then move, by 3.3 amu^½ Å in mass-weighted distance, and give 0.24 eV to phonons, so the emission peaks at 2.20 eV. Of that relaxation, 0.07 eV is the correction for the cell's size, mostly for the ions' polarisation beyond it. The motion and its forces are only those within the cell. By the forces that set off that motion, the phonons' mean energy is 30 meV, and so the Huang–Rhys factor is 8.2. That makes the band 0.20 eV wide at half its height in the cold, and 0.28 eV at 300 K. The two states' parabolas cross 5.0 eV up, which is the classical barrier to capture without light. Any error in DD-RSH-CAM's gap passes into these energies. This capture is at the level (0/−1), 0.41 eV above the valence-band top and 2.44 eV below the conduction-band bottom. That isn't among the levels above, since the state at a charge of 0 misses being stable by 0.07 eV where it comes nearest. In that state, with one unpaired electron and 45% of the atoms' spin on one Se, it has 4 Se at 2.35 to 2.44 Å, where Ge had 4 Se at 2.36 Å.", "No starting structure put a second hole into the first one's distortion, so a state with two may lie lower than any here, which would deepen its level or add one.", "This Al has no valence electron left to give once the defect's charge is −1, so at +1 the further holes are on the host's atoms."]}, "run_times": ["HSE06 single point, with a search for lower states, in our DFT code, 2 runs (48 atoms): 88 to 182 s each on 8 vCPUs (AMD EPYC).", "HSE06 relaxation, with a search for lower states, in our DFT code, 5 runs (48 atoms): 115 to 556 s each on 8 vCPUs (AMD EPYC, Intel Xeon).", "HSE06 band edges of the host in our DFT code (6 atoms): 10 s on 16 vCPUs (AMD EPYC).", "HSE06 relaxation of the host's own cell in our DFT code (6 atoms): 11 s on 8 vCPUs (AMD EPYC).", "HSE06 band edges of the host in our DFT code (6 atoms): 81 s on 8 vCPUs (Intel Xeon).", "DD-RSH-CAM single point, with a search for lower states, in our DFT code, 2 runs (48 atoms): 104 to 235 s each on 8 vCPUs (AMD EPYC).", "DD-RSH-CAM relaxation, with a search for lower states, in our DFT code, 5 runs (48 atoms): 191 to 1,105 s each on 8 vCPUs (AMD EPYC, Intel Xeon).", "DD-RSH-CAM band edges of the host in our DFT code (6 atoms): 13 s on 16 vCPUs (AMD EPYC).", "DD-RSH-CAM relaxation of the host's own cell in our DFT code (6 atoms): 17 s on 8 vCPUs (AMD EPYC).", "DD-RSH-CAM band edges of the host in our DFT code (6 atoms): 32 s on 8 vCPUs (Intel Xeon).", "HSE06 single point of a reference in our DFT code, 2 runs (1 to 2 atoms): 11 to 16 s each on 8 vCPUs (AMD EPYC).", "r²SCAN+rVV10 single point, with a search for lower states, in our DFT code, 3 runs (48 atoms): 53 to 74 s each on 8 vCPUs (AMD EPYC).", "r²SCAN+rVV10 single point of a reference in our DFT code, 2 runs (1 to 2 atoms): 2 to 3 s each on 8 vCPUs (AMD EPYC)."]}